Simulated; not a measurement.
{"formula": "K2CrO4", "space_group": "Pnma", "property": "relaxed structure and ground state", "method": {"name": "PBEsol", "program": "dft", "in_general": "The crystal is relaxed with density functional theory in a plane-wave PAW code, using PBEsol, a GGA functional, with spin. DFT starts from a learned potential's guess (PET-MAD or PET-OMat) where that lies near the starting structure, and from the starting structure too where the guess goes far. A few collinear magnetic orders are tried wherever a moment survives, and the relaxation keeps the starting symmetry unless such an order lowers it. All this is at 0 K, for perfectly ordered crystals, without zero-point energy, spin–orbit coupling, a Hubbard U or long-range dispersion forces."}, "values": {"volume_Å3_per_atom": 16.48, "density_g_per_cm3": 2.79, "formation_energy_eV_per_atom": -2.056, "band_gap_eV": 3.01, "least_direct_gap_eV": 3.01, "magnetic_order": "none"}, "structure": {"cell": {"a": 7.612, "b": 5.859, "c": 10.349}, "sites": [["K", "4c", 0.0093, 0.25, 0.1981], ["K", "4c", 0.3358, 0.25, 0.9201], ["Cr", "4c", 0.273, 0.25, 0.5787], ["O", "4c", 0.1968, 0.25, 0.4294], ["O", "4c", 0.4882, 0.25, 0.5778], ["O", "8d", 0.2, 0.0208, 0.6531]], "relaxed_in": "PBEsol", "starting_structure": "a measured one from the Crystallography Open Database", "before_relaxation": {"space_group": "Pnma", "cell": {"a": 7.663, "b": 5.922, "c": 10.388}, "sites": [["K", "4c", 0.0111, 0.25, 0.1998], ["K", "4c", 0.3346, 0.25, 0.9145], ["Cr", "4c", 0.271, 0.25, 0.5794], ["O", "4c", 0.1976, 0.25, 0.43], ["O", "4c", 0.4845, 0.25, 0.58], ["O", "8d", 0.1978, 0.0233, 0.6529]]}}, "measured": ["Measured at an unlisted temperature: a = 7.663 Å, b = 5.922 Å and c = 10.388 Å (McGinnety, Acta Crystallographica B, 1972; COD 9007570). The relaxed volume is 2.1% smaller. In the measured cell, the relaxed fractional coordinates put every atom within 0.06 Å of its measured place."], "notes_on_the_results": {"notes": ["Relaxed K₂CrO₄: space group Pnma, 28 atoms in the primitive cell, 16.48 Å³ per atom, 2.79 g/cm³", "Neighbours: K1 has 9 O at 2.72 to 3.18 Å. K2 has 10 O at 2.65 to 3.24 Å [1 more O at 3.73 Å]. Cr has 4 O (3 at 1.64 and 1 at 1.65 Å) [CrO₄ tetrahedron]. O1 has 1 Cr at 1.65 Å and 5 K at 2.72 to 3.16 Å. O2 has 1 Cr at 1.64 Å and 4 K (1 at 2.65, 1 at 2.86 and 2 at 3.18 Å). O3 has 1 Cr at 1.64 Å and 5 K at 2.73 to 3.24 Å. The shortest K–Cr distance is 3.33 Å and K–K 3.80 Å.", "Formation energy: −2.056 eV per atom, from bcc K (space group Im-3m), bcc Cr (space group Im-3m) and O₂ molecules.", "Magnetism: no moments survive from a start with parallel spins.", "Band gap (PBEsol): 3.01 eV, direct, at Γ."]}, "run_times": {"this_calculation": ["The learned potential PET-OMat, first guess at the structure, which DFT may not use (28 atoms): 11 s on 4 vCPUs (AMD EPYC).", "PBEsol single point, 2 runs (28 atoms): 15 s (90 k-points) and 34 s (24 k-points, spin-polarised) on 4 vCPUs (Intel Xeon).", "PBEsol relaxation (28 atoms, 24 k-points, 7 steps): 65 s on 4 vCPUs (Intel Xeon).", "PBEsol single point with band energies (28 atoms, 24 k-points, bands at 57 k-points): 19 s on 16 vCPUs (AMD EPYC).", "PBEsol single point with band energies (28 atoms, 24 k-points, bands at 15 k-points): 14 s on 4 vCPUs (Intel Xeon).", "Together these used 14 vCPU-minutes."]}}